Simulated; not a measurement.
{"formula": "LaAuSb2", "space_group": "P4/nmm", "property": "the elastic constants, and the bulk, shear and Young's moduli", "method": {"name": "small strains, starting from the crystal as relaxed in rev-vdW-DF2", "program": "VASP 6.6.1", "run_in": "rev-vdW-DF2", "as_run": ["VASP strained the relaxed crystal, in rev-vdW-DF2."], "in_general": "The cell is strained slightly along each independent direction, its atoms are relaxed, and the elastic constants are read from the stresses, in the ground state's own method and magnetic order. The moduli are Hill's means for a dense polycrystal at 0 K. They say how a perfect crystal gives at first, and nothing of when it yields or breaks. Our DFT code, VASP or ABINIT gives the forces and stresses, and our own scripts fit the constants to them. Outside our DFT code they also relax the atoms, and they correct VASP's stress for its cutoff."}, "notes": ["VASP strained the relaxed crystal, in rev-vdW-DF2."], "caution": "Some of these results are doubtful; see the notes after them.", "structure": {"origin_choice": 2, "cell": {"a": 4.473, "c": 10.417}, "sites": [["La", "2c", 0.25, 0.25, 0.2513], ["Au", "2a", 0.75, 0.25, 0], ["Sb", "2b", 0.75, 0.25, 0.5], ["Sb", "2c", 0.25, 0.25, 0.826]], "relaxed_in": "rev-vdW-DF2", "starting_structure": "a measured one from the Crystallography Open Database"}, "values": {"bulk_modulus_in_GPa": 70, "shear_modulus_in_GPa": 29, "Young's_modulus_in_GPa": 76}, "notes_on_the_results": {"notes": ["Elastic constants in GPa (atoms relaxed under strains of about 2%, x along a and y in the plane of a and b): C₁₁ = 112, C₁₂ = 49.8, C₁₃ = 55.2, C₃₃ = 86.0, C₄₄ = 28.4, C₆₆ = 43.1.", "A polycrystal, by Hill's mean: bulk modulus 69.7 GPa, shear modulus 28.9 GPa, Young's modulus 76.2 GPa, Poisson's ratio 0.32.", "A strain moves atoms by up to 0.07 Å, so a constant may depend on the strain's size."]}, "run_times": {"this_calculation": ["The learned potential PET-OMat, finite-difference Hessian to precondition DFT's relaxation, 5 runs (8 atoms): 8 to 11 s each on 4 vCPUs (Intel Xeon), summing to 49 s.", "VASP, rev-vdW-DF2 relaxation in a fixed cell for the elastic constants, 5 runs (8 atoms, 1,575 k-points): from 11 min (3 steps) to 2.7 h (4 steps) on 16 vCPUs, summing to 6.4 h.", "VASP, rev-vdW-DF2 single point for the elastic constants (8 atoms, 1,575 k-points): 5.0 min on 16 vCPUs (AMD EPYC).", "Together these used 104 vCPU-hours."]}}